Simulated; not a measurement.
{"formula": "C7H8CuIN2O2", "space_group": "P-1", "property": "electric field gradients and quadrupole couplings", "method": {"name": "r²SCAN+rVV10", "program": "dft", "known_error": "In our tests on 74 crystals, 83 quadrupole couplings of various elements lay typically 10% from the measured ones, and within 25% four times in five, though small ones can be far off."}, "notes": ["The gradients are for atoms at rest. Vzz is the tensor's principal value of largest size. A coupling is the size of eQVzz/h, for the isotope's tabulated quadrupole moment Q (Stone, IAEA, INDC(NDS)-0833, 2021). A site's number counts its element's sites in the structure's order.", "Spin–orbit coupling is left out, which can move the gradients at and beside I. In our tests it moved some heavy elements' by next to nothing, and Bi's in Bi₂Se₃ by over half.", "Our tests had no ²H, and no ¹⁴N in a molecule. Where water or a CH₃, NH₃ or NH₄ group turns, a measured coupling is an average, and can be far smaller.", "The remaining notes are on the crystal's structure and ground state.", "r²SCAN binds monovalent Cu in halides too weakly against divalent Cu and the metal, by 0.3 to 0.5 eV for each Cu atom in our tests against measurement. So it makes the real CuCl, CuBr and CuI unstable, and halides with less Cu too stable.", "r²SCAN+rVV10 puts Cu's and Ag's filled d levels too high, so such a compound's gap is typically 0.6 to 1.1 eV too narrow, and can close."], "caution": "Some of these results are doubtful; see the notes after them.", "values": {"sites": {"N1": {"Vzz_1e21_V_per_m2": -8.37, "asymmetry": 0.25, "isotope": "14N", "quadrupole_coupling_size_MHz": 4.14, "highest_NQR_line_MHz": 3.36}, "N2": {"Vzz_1e21_V_per_m2": -5.39, "asymmetry": 0.39, "isotope": "14N", "quadrupole_coupling_size_MHz": 2.66, "highest_NQR_line_MHz": 2.26}, "H1": {"Vzz_1e21_V_per_m2": 2.77, "asymmetry": 0.09, "isotope": "2H", "quadrupole_coupling_size_MHz": 0.191, "highest_NQR_line_MHz": 0.148}, "H2": {"Vzz_1e21_V_per_m2": 2.82, "asymmetry": 0.06, "isotope": "2H", "quadrupole_coupling_size_MHz": 0.195, "highest_NQR_line_MHz": 0.149}, "H3": {"Vzz_1e21_V_per_m2": 3.57, "asymmetry": 0.18, "isotope": "2H", "quadrupole_coupling_size_MHz": 0.246, "highest_NQR_line_MHz": 0.196}, "H4": {"Vzz_1e21_V_per_m2": 2.7, "asymmetry": 0.1, "isotope": "2H", "quadrupole_coupling_size_MHz": 0.187, "highest_NQR_line_MHz": 0.145}, "H5": {"Vzz_1e21_V_per_m2": 3.49, "asymmetry": 0.18, "isotope": "2H", "quadrupole_coupling_size_MHz": 0.241, "highest_NQR_line_MHz": 0.192}, "H6": {"Vzz_1e21_V_per_m2": 2.87, "asymmetry": 0.07, "isotope": "2H", "quadrupole_coupling_size_MHz": 0.198, "highest_NQR_line_MHz": 0.152}, "H7": {"Vzz_1e21_V_per_m2": 2.75, "asymmetry": 0.1, "isotope": "2H", "quadrupole_coupling_size_MHz": 0.19, "highest_NQR_line_MHz": 0.147}, "H8": {"Vzz_1e21_V_per_m2": 2.77, "asymmetry": 0.08, "isotope": "2H", "quadrupole_coupling_size_MHz": 0.191, "highest_NQR_line_MHz": 0.147}, "Cu": {"Vzz_1e21_V_per_m2": -5.83, "asymmetry": 0.12, "Vzz_axis": "towards a neighbouring N", "isotope": "63Cu", "quadrupole_coupling_size_MHz": 31.0, "highest_NQR_line_MHz": 15.5}, "C1": {"Vzz_1e21_V_per_m2": 2.33, "asymmetry": 0.87}, "C2": {"Vzz_1e21_V_per_m2": 2.3, "asymmetry": 0.36}, "C3": {"Vzz_1e21_V_per_m2": 4.88, "asymmetry": 0.1}, "C4": {"Vzz_1e21_V_per_m2": 2.7, "asymmetry": 0.67}, "C5": {"Vzz_1e21_V_per_m2": 2.26, "asymmetry": 0.23}, "C6": {"Vzz_1e21_V_per_m2": -3.31, "asymmetry": 0.99}, "C7": {"Vzz_1e21_V_per_m2": -2.91, "asymmetry": 0.98}, "O1": {"Vzz_1e21_V_per_m2": 15.5, "asymmetry": 0.32, "isotope": "17O", "quadrupole_coupling_size_MHz": 9.6, "highest_NQR_line_MHz": 2.82}, "O2": {"Vzz_1e21_V_per_m2": -14.4, "asymmetry": 0.11, "isotope": "17O", "quadrupole_coupling_size_MHz": 8.93, "highest_NQR_line_MHz": 2.67}, "I": {"Vzz_1e21_V_per_m2": 26.3, "asymmetry": 0.45, "isotope": "127I", "quadrupole_coupling_size_MHz": 437, "highest_NQR_line_MHz": 126}}}, "structure": {"cell": {"a": 4.166, "b": 9.644, "c": 11.223, "alpha": 83.01, "beta": 89.3, "gamma": 84.39}, "sites": [["N", "2i", 0.1064, 0.1989, 0.2207], ["N", "2i", 0.2546, 0.7145, 0.6397], ["H", "2i", -0.0125, 0.9208, 0.1195], ["H", "2i", 0.0716, 0.5673, 0.917], ["H", "2i", 0.1968, 0.1244, 0.2863], ["H", "2i", 0.1484, 0.8517, -0.0131], ["H", "2i", 0.2494, 0.2226, 0.149], ["H", "2i", 0.2655, 0.5906, 0.3433], ["H", "2i", 0.3997, 0.9342, 0.0797], ["H", "2i", 0.4178, 0.37, 0.4769], ["Cu", "2i", 0.1771, 0.8875, 0.5237], ["C", "2i", 0.1111, 0.6975, 0.7486], ["C", "2i", 0.19, 0.5769, 0.8304], ["C", "2i", 0.1979, 0.8703, 0.0784], ["C", "2i", 0.4124, 0.4727, 0.7984], ["C", "2i", 0.4419, 0.5111, 0.3151], ["C", "2i", 0.4867, 0.3449, 0.8849], ["C", "2i", 0.4721, 0.6107, 0.6107], ["O", "2i", 0.2722, 0.7398, 0.1529], ["O", "2i", 0.3444, 0.3194, 0.9792], ["I", "2i", 0.2959, 0.112, 0.6258]], "relaxed_in": "r²SCAN+rVV10", "starting_structure": "a measured one from the Crystallography Open Database"}, "ground_state": {"method": "r²SCAN+rVV10", "program": "dft", "energy_above_hull_meV_per_atom": 199, "magnetic_order": "none"}, "notes_on_the_results": {"notes": ["By Löwdin's projections, Cu's d orbitals hold 9.84 electrons, and dxy + dx²−y² − (dxz + dyz)/2 − dz² is +0.04, with z along the axis of Vzz. These counts move charge from anions to cations, so they compare only between sites with like neighbours, and to about 0.03 electron. A positive imbalance makes Vzz more positive, but uneven p orbitals, which aren't counted, often outweigh it.", "Where the asymmetry is near 1, Vzz's sign and axis say little.", "The remaining notes are on the crystal's structure and ground state.", "Its volume ends 7% smaller than in the measured structure from which it began. The calculation leaves out thermal and zero-point expansion."]}, "run_times": {"this_property": ["r²SCAN+rVV10 single point with electric field gradients (42 atoms, 96 k-points): 26 s on 16 vCPUs (AMD EPYC).", "r²SCAN+rVV10 single point (42 atoms, 96 k-points): 32 s on 16 vCPUs (AMD EPYC).", "Together these used 15 vCPU-minutes."]}}